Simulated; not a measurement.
{"film": "amorphous In–Ga oxide (In:Ga = 2:1)", "defect": "one N in place of an O", "series": "N atoms in place of O in amorphous In–Ga oxide (In:Ga = 2:1), from site to site", "method": "Plane-wave PAW DFT in our DFT code, at the one k-point (¼, ¼, ¼) and at the film's own fixed lattice. r²SCAN found the structures, with the middle of a smooth cutoff at 330 eV in the searches and then at 540 eV. HSE06, DD-PBE0 and HISS are single points at those structures, at 510 eV. DD-PBE0 has 1/ε∞ = 0.259 of exact exchange, by the film's calculated ε∞, and HISS is a double range-separated hybrid. An even number of electrons was relaxed without spin, and then tested for a lower magnetic state in r²SCAN, but not in the hybrids. \"HSE06, relaxed\" is no single point, but has each structure converged again in HSE06. At each charge DFT relaxed starting structures about the site. Where a first round of those gave a form of the wanted sort, with an even number of electrons, a learned potential proposed more. The lowest form of that sort was taken, which needn't be the lowest in the cell. Where hops were searched, it then settled, step by step, into any lower minimum that it reaches with its charge kept, either over less than 0.2 eV or, if that minimum is no hop away, by a way no higher than its lowest hop. The film wasn't annealed about it. At −1 it's the ion N³⁻ at the chosen O's site, or within 2.5 Å of it. At 0 that N has one hole, and at +1 it's bonded to a neighbouring O, wherever the two then lie. A lone N with two holes, or one that is bonded to several O, wasn't searched. A single hole counts as trapped if two atoms have at least 0.45 of its spin in r²SCAN, by Hirshfeld's moments. r²SCAN tends to spread a hole, and to distort the film too little about it. It may find none where a hybrid would, and the hybrids' single points may bind one too weakly. That, or a missed form, would make the correlation energy U too low. A formation energy has the Fermi level at the same method's conduction edge, counts N from ½N₂ and O from ½O₂ at rest, and has Kumagai and Oba's correction for a charge's images. A level (q/q′) is the Fermi level at which those charges' lowest forms tie. Unless they say otherwise, levels are counted from the same method's conduction edge in the perfect cell, with its atoms at rest, so a positive one is in the band. The valence edge is that cell's highest filled level, and a level under it means that the holes would rather be in the band. Two charges' forms may lie at different places, and what is calculated from both then includes the energy of that move. The edges are from a 2×2×2 mesh through Γ. Electrons that spread over more than a quarter of the atoms are the band's, and give no value. Atoms' charges and spins, lengths and harmonic wavenumbers are r²SCAN's, the last with all but the defect's own atoms held. A free energy adds the ideal gases, those atoms' modes and an O₂'s spin states, less the chosen O's three modes for each O of the film that those atoms include or replace, and no other change in the film's vibrations or edges. To see whether the glass itself had relaxed, each of r²SCAN's forms was undone and relaxed, which can miss a gain. A form one hop away wasn't, and may include one. It's the end of a hop that was recorded, and others may end lower. In, Ga and Zn count as bonded to O, F or N within 2.65, 2.35 and 2.5 Å, and to Cl within 0.35 more. Two anions are bonded within 2.1 Å, or 2.3 with Cl. A metal's count of O leaves out an added O₂. Its bond to O is broken or made if it passes that length by 0.15 Å on both sides. Coordinates are in Å from the middle of the defect's anions, or from the O that has most of a lone hole, as are a form's distances to the chosen site and to other forms. The film's change leaves out any atom that is added or taken out, with its bonds.", "film's_making": "The film is modelled by 8 cubic, periodic and stoichiometric cells of 180 atoms, with no surface and no hydrogen of their own. A learned potential cooled each from a melt, at 10 K/ps from 1,900 to 700 K, at no pressure. r²SCAN relaxed the cells to zero pressure, though a cube keeps a shear stress of about 1 GPa, and aged them: it put a vacancy (neutral, and +2) or a proton at each O, or a hydride beside each metal atom, relaxed, undid that and relaxed again, and kept any form that was over 0.04 eV lower with no O–O or metal–metal bond. A wider search can still find lower ones. A sputtered or ALD film isn't made so, and its structure may differ.", "known_errors": "At 30 sites of ten such defects in three compositions, r²SCAN's search was repeated with up to twice the starts and other random shakes. Of their 55 forms, 51 kept their energy within 0.05 eV. The other four differed by 0.3 to 0.5 eV (20 to 35% of r²SCAN's mean gap), two each way, so a search can miss a lower form. In cells four times as large, relaxed again in r²SCAN at the lower cutoff and with no new search, 55 formation energies moved by 0.13 eV, and 39 levels by 0.12 (root mean squares; both about 9% of that gap). Those of charged added O, of two holes and of two trapped electrons moved by up to 0.5. At the same structures, 16 r²SCAN levels differed in VASP by 0.04 eV, and 47 formation energies by 0.08 (root mean squares; 3 and 6% of that gap). From each method's conduction edge, 27 two-electron levels of added O, and of N, F or Cl in an O's place, lay on average 0.60 eV higher in r²SCAN than in the RPA with G₀W₀'s edge, and 0.42 higher in HSE06 (20 and 14% of G₀W₀'s gap). DD-PBE0's and HISS's differed from the RPA's by 2 and 4% of it (root mean squares).", "lab_check": "No energy or level of this defect in an amorphous film was compared with a measurement, so those and their trends with composition are unchecked. In crystals, the enthalpies of making Zn₃N₂, GaN and InN from their metals' oxides and N₂, with O₂ given off, were compared with measured ones, at 298 K and with r²SCAN's harmonic modes. HSE06's were 8% too low (0.39 eV for each N; a root mean square), which misses our bar of 0.2 eV, DD-PBE0's 8%, r²SCAN's 6% and HISS's 3%. HSE06's changes between metals were off by 22% of the measured changes, within our bar of 50%. In crystalline ZnO, the (0/−1) level's depth under the conduction edge was compared with a measured optical threshold. HSE06's was 45% too shallow (0.95 eV), which misses our bar of 0.3 eV, r²SCAN's 72%, DD-PBE0's 30% and HISS's 27%, though a threshold can overstate a level's depth. There HSE06 puts most of the neutral form's hole on N, as is observed. The level's change between oxides is unchecked. HSE06's gap of amorphous InGaZnO₄ is 21% under measured ones, and DD-PBE0's and HISS's are 8 to 9% over.", "cell": {"atoms": "In48 Ga24 O108", "side_Å": 13.21, "film's_density_g/cm³": 6.44}, "site": "cell 7, site 164 (InGa2), an O that was chosen at random, apart from its cell's others", "that_O_in_the_perfect_film": {"its_metals_(and_how_many_O_each_has)": "Ga at 1.86 Å (5 O), Ga at 1.94 Å (5 O), In at 2.26 Å (7 O)", "Bader_charge_e": -1.3, "electron's_potential_energy_over_the_mean_at_O_eV": -0.07, "atoms_within_3.5_Å_of_it_xyz": "O 0.00 0.00 0.00; Ga 0.75 1.47 -0.84; Ga 0.95 -1.63 0.47; In -0.71 0.86 1.97; O 0.16 -1.49 2.19; In -1.44 -1.73 -1.69; O -0.73 2.68 0.52; O 0.74 -2.35 -1.39; O 2.11 0.47 -1.86; O 2.69 -1.04 0.58; O -2.73 0.41 1.16; O 1.04 1.84 2.41; O -0.13 2.29 -2.26; O -1.81 -2.76 0.18; O -0.57 -0.64 -3.22; O 2.03 2.80 -0.31"}, "cell's_gap_eV": {"r²SCAN": 1.38, "HSE06": 2.38, "DD-PBE0": 3.15, "HISS": 3.3, "HSE06, relaxed": 2.45}, "calculated_static_permittivity_in_the_correction": 14.8, "charges": [{"charge": "+1", "starting_structures": "33", "it_is": "N bonded to an O", "bonds": ["O–N at 1.468 Å"], "its_anions": [{"atom": "O", "its_metals_(and_how_many_O_each_has)": "In at 2.10 Å (5 O), In at 2.17 Å (6 O)", "Bader_charge_e": -0.86}, {"atom": "N", "its_metals_(and_how_many_O_each_has)": "Ga at 1.99 Å (3 O), Ga at 2.02 Å (4 O), In at 2.30 Å (5 O)", "Bader_charge_e": -0.85}], "from_the_chosen_site_Å": 0.91, "film's_change": {"furthest_move": "O by 1.63 Å", "move_over_0.5_Å": "5 O, 2 Ga and 3 In", "bonds_broken": "5 In–O and 1 Ga–O", "bonds_made": "8 In–O and 2 Ga–O"}, "atoms_within_3.5_Å_xyz": "O -0.56 0.18 0.45; N 0.56 -0.18 -0.45; Ga 1.49 1.44 -1.14; Ga 1.69 -1.63 0.39; In 0.05 1.38 2.06; In -0.48 -1.58 -1.94; In -2.33 -1.07 0.58; O 0.90 -1.75 2.09; O -0.99 -2.70 -0.02; O 0.01 2.93 0.41; O -2.54 -0.70 -1.81; O 1.61 -2.33 -1.79; O 0.48 2.27 -2.46; O 3.31 -0.67 0.48; O -3.12 0.80 1.34", "its_own_atoms'_wavenumbers_cm⁻¹": [870, 615, 556, 457, 384, 265], "highest_filled_Kohn–Sham_level,_where_it's_over_the_valence_edge_and_lies_at_the_defect,_from_the_conduction_edge_eV": {"r²SCAN": -0.97, "HSE06": -1.91, "DD-PBE0": -2.68, "HISS": -2.8, "HSE06, relaxed": -2.04}, "formation_energy_eV": {"r²SCAN": 4.79, "HSE06": 4.85, "DD-PBE0": 5.21, "HISS": 5.42, "HSE06, relaxed": 4.85}, "to_add_for_a_free_energy_eV": {"against": "1 bar of N₂ and 0.2 bar of O₂"}}, {"charge": "0", "starting_structures": "8, of which 2 shared their charge with a band, or had no bond to hold it", "its_anions": [{"atom": "N", "its_metals_(and_how_many_O_each_has)": "Ga at 1.94 Å (4 O), Ga at 1.97 Å (4 O), In at 2.30 Å (5 O)", "Bader_charge_e": -1.17, "spin": 0.76}], "atoms_with_at_least_0.1_of_the_hole's_spin": [{"atom": "N", "its_metals_(and_how_many_O_each_has)": "Ga at 1.94 Å (4 O), Ga at 1.97 Å (4 O), In at 2.30 Å (5 O)", "Bader_charge_e": -1.17, "spin": 0.76, "is_the_defect's_own_atom": true}], "from_the_chosen_site_Å": 0.43, "film's_change": {"furthest_move": "O by 0.20 Å"}, "atoms_within_3.5_Å_xyz": "N 0.00 0.00 0.00; Ga 0.79 1.70 -0.48; Ga 1.07 -1.45 0.81; In -1.29 -1.41 -1.28; O 0.94 -2.21 -1.10; In -0.60 1.06 2.47; O 2.22 0.68 -1.51; O 0.28 -1.18 2.54; O -0.59 2.78 0.84; O -2.53 0.57 1.52; O 2.80 -0.83 0.94; O -0.46 -0.52 -3.04; O -1.69 -2.59 0.58; O -0.01 2.53 -1.95", "formation_energy_eV": {"r²SCAN": 4.67, "HSE06": 4.77, "DD-PBE0": 4.78, "HISS": 4.9, "HSE06, relaxed": 4.78}}, {"charge": "−1", "starting_structures": "22", "it_is": "a nitride ion", "its_anions": [{"atom": "N", "its_metals_(and_how_many_O_each_has)": "Ga at 1.90 Å (3 O), Ga at 1.94 Å (4 O), In at 2.25 Å (6 O), In at 2.32 Å (5 O)", "Bader_charge_e": -1.55}], "from_the_chosen_site_Å": 0.2, "film's_change": {"furthest_move": "In by 0.32 Å"}, "atoms_within_3.5_Å_xyz": "N 0.00 0.00 0.00; Ga 0.89 1.45 -0.83; Ga 1.10 -1.51 0.54; In -0.58 0.97 1.94; In -1.21 -1.37 -1.44; O 0.38 -1.46 2.34; O 0.96 -2.28 -1.40; O 2.30 0.53 -1.84; O -0.64 2.86 0.62; O -2.68 0.59 1.27; O 2.86 -0.95 0.66; O -1.68 -2.64 0.31; O 0.03 2.40 -2.20; O -0.44 -0.56 -3.27; O 1.15 1.96 2.48", "its_own_atoms'_wavenumbers_cm⁻¹": [663, 525, 453], "highest_filled_Kohn–Sham_level,_where_it's_over_the_valence_edge_and_lies_at_the_defect,_from_the_conduction_edge_eV": {"r²SCAN": -1.01, "HSE06": -1.88, "DD-PBE0": -2.64, "HISS": -2.71, "HSE06, relaxed": -1.99}, "formation_energy_eV": {"r²SCAN": 4.07, "HSE06": 3.86, "DD-PBE0": 3.53, "HISS": 3.61, "HSE06, relaxed": 3.81}, "of_which_the_images'_correction_in_r²SCAN_eV": 0.1, "to_add_for_a_free_energy_eV": {"against": "1 bar of N₂ and 0.2 bar of O₂"}}], "between_the_charges'_forms_in_r²SCAN_Å": {"+1 and 0": 0.9, "+1 and −1": 0.8, "0 and −1": 0.3}, "levels_from_the_conduction_edge_eV": {"(+1/−1)": {"r²SCAN": -0.36, "HSE06": -0.49, "DD-PBE0": -0.84, "HISS": -0.9, "HSE06, relaxed": -0.52}, "(+1/0)": {"r²SCAN": -0.12, "HSE06": -0.08, "DD-PBE0": -0.43, "HISS": -0.52, "HSE06, relaxed": -0.07}, "(0/−1)": {"r²SCAN": -0.6, "HSE06": -0.91, "DD-PBE0": -1.25, "HISS": -1.29, "HSE06, relaxed": -0.97}}, "those_levels_over_the_valence_edge_eV": {"(+1/−1)": {"r²SCAN": 1.02, "HSE06": 1.88, "DD-PBE0": 2.32, "HISS": 2.4, "HSE06, relaxed": 1.93}, "(+1/0)": {"r²SCAN": 1.25, "HSE06": 2.3, "DD-PBE0": 2.72, "HISS": 2.78, "HSE06, relaxed": 2.38}, "(0/−1)": {"r²SCAN": 0.78, "HSE06": 1.47, "DD-PBE0": 1.91, "HISS": 2.01, "HSE06, relaxed": 1.49}}, "correlation_energy_U,_the_second_electron's_level_less_the_first's_eV": {"r²SCAN": -0.47, "HSE06": -0.83, "DD-PBE0": -0.82, "HISS": -0.77, "HSE06, relaxed": -0.9}, "stablest_of_these_charges_at_the_conduction_edge,_before_any_hop": {"r²SCAN": "−1", "HSE06": "−1", "DD-PBE0": "−1", "HISS": "−1", "HSE06, relaxed": "−1"}, "those_methods_agree_on_it": true, "formation_energy_of_this_site's_bare_vacancy,_before_any_settling_elsewhere,_by_charge_eV": {"+2": {"r²SCAN": 2.63, "HSE06": 2.63, "DD-PBE0": 3.32, "HISS": 3.53, "HSE06, relaxed": 2.73}, "0": {"r²SCAN": 4.41, "HSE06": 4.25, "DD-PBE0": 4.3, "HISS": 4.77, "HSE06, relaxed": 4.24}}, "energy_of_filling_it_from_½N₂,_with_electrons_at_the_conduction_edge_eV": {"from charge 0 to −1": {"r²SCAN": -0.34, "HSE06": -0.39, "DD-PBE0": -0.77, "HISS": -1.15, "HSE06, relaxed": -0.43}, "from charge +2 to −1": {"r²SCAN": 1.45, "HSE06": 1.22, "DD-PBE0": 0.21, "HISS": 0.08, "HSE06, relaxed": 1.08}}, "note_on_the_runs": "A run of rough relaxations has up to four, with the time of all and the steps of the longest.", "run_times": ["rough r²SCAN relaxations of a search, in our DFT code, 32 runs (180 atoms): 82 to 1,800 s each on 4 vCPUs (AMD EPYC, Intel Xeon).", "relaxations with a learned potential, and not DFT, 2 runs (180 atoms): 7 to 8 s each on one shared H100.", "r²SCAN relaxation and single point, in our DFT code, 3 runs (180 atoms): 212 to 723 s each on 8 vCPUs (Intel Xeon).", "single points in HSE06, DD-PBE0, HISS, with the search for lower states, in our DFT code, 3 runs (180 atoms): 1,058 to 6,814 s each on 16 vCPUs (AMD EPYC, Intel Xeon).", "HSE06 relaxation and single point, in our DFT code, 2 runs (180 atoms): 452 to 682 s each on 16 vCPUs (AMD EPYC).", "r²SCAN force constants by finite differences, in our DFT code, 3 runs (180 atoms): 248 to 460 s each on 8 vCPUs (AMD EPYC).", "HSE06 relaxation and single point, in our DFT code (180 atoms): 53 s on one H100.", "the molecule N₂ in each method, with its modes, in our DFT code (2 atoms): 376 s on 8 vCPUs (Intel Xeon).", "the molecule O₂ in each method, in our DFT code (2 atoms): 82 s on one H200.", "rough r²SCAN relaxations of a search, in our DFT code (180 atoms): 7 s on one H200.", "r²SCAN relaxation and single point, in our DFT code (180 atoms): 15 s on one H200.", "single points in HSE06, DD-PBE0, HISS, with the search for lower states, in our DFT code (180 atoms): 40 s on one H200.", "HSE06 relaxation and single point, in our DFT code (180 atoms): 25 s on one H200.", "single points in r²SCAN, HSE06, DD-PBE0, HISS, with the search for lower states, in our DFT code (180 atoms): 129 s on one H200.", "single points in HSE06, with the search for lower states, in our DFT code (180 atoms): 40 s on one H200."]}